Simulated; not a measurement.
{"property": "adsorption energy", "adsorbate": "AlEt3", "adsorbate_name": "triethylaluminium", "adsorbate_formula": "C6H15Al", "surface": "bare TiN(100)", "series": ["Adsorption of compounds of Al on bare TiN(100), changing the ligands", "Adsorption of AlEt3 on the metals, nitrides and oxides that meet in selective deposition, changing the surface"], "definition": "The energy of the slab with one adsorbate, less those of the relaxed clean slab and the free adsorbate, so that a negative one means binding. It has no zero-point, thermal or spin–orbit term.", "method": "Plane-wave PAW DFT, with a dipole correction and Gaussian smearing of 0.2 eV, extrapolated to none. r²SCAN+rVV10 relaxed the slabs at a cutoff of 570 eV with a shifted 2×2 mesh, and their energies are single points with a Γ-centred 3×3 mesh. rev-vdW-DF2 and vdW-DF2 each relaxed the lowest structure and its references again, with no search of its own (so a looser form may be lower in it) and with the slab scaled to its own lattice, at 510 eV (570 for vdW-DF2). The free adsorbate is in a box, at Γ with 0.01 eV of smearing, relaxed from a conformer that the learned potential OrbMol chose. The DFT code's cutoffs are the middle of a smooth edge, and its single points have its search for lower electronic states. The slab's runs have no spin.", "slab": "The slab was cut from the bulk crystal, with 4 atomic layers. The lowest 2 are held at the bulk's places. Its cell has 52 Ti and 52 N, and one adsorbate on one side, which is 0.86 per nm².", "search": "The learned potential PET-MAD with D3 and another learned potential proposed poses from 240 starts and 48 further moves. DFT took a few steps in 8 trials, and went on to relax 4. The search was for the whole molecule, and didn't look for its reactions, whose products may lie much lower. Starts were put in contact, so a barrier may lie between the gas and a structure here.", "known_errors": "Against 5 measured energies of small molecules on RuO₂, IrO₂ and TiN, r²SCAN+rVV10 failed our check. It missed them by 0.47 eV on average (41% of their mean), mostly binding too strongly. The other methods' errors in the energies were 31% in rev-vdW-DF2, 17% in vdW-DF2 and 36% in RPBE. None of those adsorbates had Al. Against the RPA on its own structures, on Cu, Ru, Mo and TiN, r²SCAN+rVV10 bound molecules more strongly by 0.42 eV on average (44%, in 38 cases), and atoms and radicals by 0.45 eV (12%, in 17). rev-vdW-DF2 did so by 21% and 13%. In 70 random cases, two searches that were at least as thorough as this one differed by over 0.05 eV in five (by up to 1.2 eV, or about 50%), and in a sixth only one of them found a minimum with the molecule whole. So a lower structure is missed in a few per cent or more. In 25 cases, 1.3 to 2 times the area moved the energy by 0.02 eV on average (1%), and 0.19 at most. On ten metallic faces two more held layers moved CO's and O's energies by 0.06 eV on average (2%), and by 0.13 at most. ", "notes": ["The energies count from a single molecule, but its vapour can be largely dimers or larger clusters, from which it would bind less strongly."], "adsorption_energy_eV": {"r²SCAN+rVV10": -2.32, "rev-vdW-DF2": -1.94, "vdW-DF2": -1.38}, "agreement": "The 3 functionals agree on the sign. They span 0.94 eV, or 41% of r²SCAN+rVV10's value.", "log10_of_the_desorption_rate_per_s": {"about": "Only an estimate, which takes the binding energy for the barrier. Its prefactor of 1e16 per second is assumed, and could be off by two or three powers of ten. Each 0.1 eV of error in the energy is about another, and r²SCAN+rVV10 mostly binds too strongly, so the true rate is probably higher, and may lie outside the range. A reaction may come first.", "150 °C": {"r²SCAN+rVV10": -12, "range_over_the_functionals": [-12, 0]}, "300 °C": {"r²SCAN+rVV10": -4, "range_over_the_functionals": [-4, 4]}}, "in_r²SCAN+rVV10": {"geometry": {"about": "A bond here is a distance within 0.4 Å of the sum of two covalent radii, or 0.3 Å with H.", "binding": "Its Al is bonded to 1 N of the surface; 1 of its C is bonded to 1 Ti of the surface.", "bonds_to_the_surface": {"adsorbate Al (which had bonds to 3 C) to surface N (which had bonds to 5 Ti)": {"ang": [1.94], "bond_index_ICOBI": [0.6]}, "adsorbate C (which had bonds to 1 C, 2 H and 1 Al) to surface Ti (which had 5 N among its neighbours)": {"ang": [2.59], "bond_index_ICOBI": [0.18]}}, "height_of_its_lowest_Al_over_the_outermost_N_and_Ti_ang": 2.06, "its_most_changed_bonds_free_and_adsorbed_ang": {"Al–C": [[1.963, 2.062], [1.963, 2.018], [1.963, 1.997]]}, "angles_free_and_adsorbed_deg": {"at its bonded Al": [[119.9, 120.0, 120.1], [106.2, 106.2, 114.2]]}, "largest_move_in_the_slab_but_for_H_ang": {"Ti": 0.11}, "shortest_distance_to_its_periodic_images_ang": 5.46}, "parts_of_the_energy_eV": {"straining_the_slab": 0.23, "straining_the_adsorbate": 0.92, "between_its_periodic_images_without_the_slab": -0.01, "joining_the_two_in_those_shapes": -3.46}, "rVV10's_term_within_the_whole_eV": -0.71, "bader_charges_e": {"net_on_the_adsorbate's_atoms": 0.03, "at_its_closest_bonds_before_and_after": {"adsorbate Al (which had bonds to 3 C)": [2.32, 2.39], "surface N (which had bonds to 5 Ti)": [-1.78, -2.05], "adsorbate C (which had bonds to 1 C, 2 H and 1 Al)": [-0.7, -0.69], "surface Ti (which had 5 N among its neighbours)": [1.84, 1.84]}}, "dipole_of_the_free_adsorbate_debye": 0.01, "work_function_clean_and_covered_eV": [2.78, 2.96], "d_band_centre_of_the_clean_site_from_the_fermi_level_eV": {"Ti": 0.83}, "other_relaxed_structures": [{"binding": "Its Al is bonded to 1 N of the surface; 2 of its C are each bonded to 1 Ti of the surface.", "closest_bonds": ["adsorbate Al (which had bonds to 3 C) to surface N (which had bonds to 5 Ti), 1.96 Å", "adsorbate C (which had bonds to 1 C, 2 H and 1 Al) to surface Ti (which had 5 N among its neighbours), 2.61 Å"], "energy_from_the_same_zero_eV": -2.3}, {"binding": "Its Al is bonded to 1 N of the surface; 1 of its C is bonded to 1 Ti of the surface.", "closest_bonds": ["adsorbate Al (which had bonds to 3 C) to surface N (which had bonds to 5 Ti), 1.95 Å", "adsorbate C (which had bonds to 1 C, 2 H and 1 Al) to surface Ti (which had 5 N among its neighbours), 2.58 Å"], "energy_from_the_same_zero_eV": -2.29}], "structure": {"about": "In Å, from the slab's nearest atom, with z along the outward normal.", "cell_ang": [[10.77, 0.0, 0.0], [0.0, 10.77, 0.0], [0.0, 0.0, 27.0]], "adsorbate": ["Al -0.01 0.33 1.91", "C -1.58 -0.53 4.23", "C -1.38 -0.86 2.74", "H -2.25 -1.23 4.73", "H -0.63 -0.55 4.77", "H -2.00 0.47 4.37", "H -2.38 -0.85 2.26", "H -1.06 -1.91 2.64", "C -1.96 2.70 2.76", "C -0.54 2.25 2.42", "H -2.70 1.91 2.60", "H -2.06 3.04 3.79", "H -2.27 3.56 2.14", "H 0.07 3.12 2.15", "H -0.06 1.96 3.37", "C 2.08 -1.35 3.19", "C 1.86 0.05 2.60", "H 1.34 -1.57 3.97", "H 1.98 -2.13 2.43", "H 3.07 -1.47 3.65", "H 2.75 0.30 2.00", "H 1.94 0.79 3.41"], "nearest_atoms_of_the_slab": ["N 0.00 0.00 0.00", "Ti 2.14 0.40 -0.17", "Ti -2.90 3.72 -0.23", "Ti -2.13 -0.43 -0.21", "Ti -0.42 2.15 -0.16", "N 4.16 0.83 -0.08", "N 2.50 -1.67 -0.11", "N -0.82 4.16 -0.10", "N -2.49 1.66 -0.12", "N 1.68 2.50 -0.09", "N -1.65 -2.50 -0.11", "N -4.14 -0.84 -0.07", "Ti 1.26 4.58 -0.24", "Ti 0.42 -2.14 -0.23", "Ti 2.92 -3.72 -0.24", "Ti 4.59 -1.25 -0.24", "N -3.31 5.80 -0.08", "N 0.84 -4.14 -0.07", "Ti -4.56 1.25 -0.24", "N -4.96 3.32 -0.08", "Ti -3.72 -2.91 -0.24", "Ti 3.73 2.91 -0.23", "Ti -1.24 6.20 -0.24"]}}, "as_the_other_functionals_relaxed_it": {"rev-vdW-DF2": {"lattice_longer_by_percent": 0.1, "bond_from_its_Al_to_N_ang": 1.96}, "vdW-DF2": {"lattice_longer_by_percent": 2.5, "bond_from_its_Al_to_N_ang": 2.0}}, "orbital_levels_from_the_vacuum_eV": {"about": "An empty level within 1.2 eV of the vacuum is left out.", "r²SCAN+rVV10": {"free_adsorbate": {"highest_filled": -5.91}}}, "runs_below": "They are those on the slab with its adsorbate, and any that ran out of memory. The references' had like inputs, and are left out with their warnings. The first steps were stopped after six on purpose, which the DFT code can call a failure.", "run_times": ["relaxations with a learned potential, and not DFT (126 atoms): 41 s on one shared H100.", "search for poses with the learned potential PET-MAD-S 1.6.0 and D3 (126 atoms): 1,855 s on 16 vCPUs (AMD EPYC).", "r²SCAN+rVV10 first steps from several poses in the DFT code, 2 runs (126 atoms): 1,323 to 1,449 s each on 8 vCPUs (AMD EPYC).", "r²SCAN+rVV10 relaxation, 3 runs (126 atoms): 126 to 1,270 s each on 8 vCPUs (AMD EPYC).", "r²SCAN+rVV10 single point, 3 runs (126 atoms): 220 to 457 s each on 16 vCPUs (AMD EPYC).", "run in the DFT code that needed more memory: 362 s on 8 vCPUs (AMD EPYC).", "rev-vdW-DF2 relaxation (126 atoms): 546 s on 8 vCPUs (AMD EPYC).", "rev-vdW-DF2 single point (126 atoms): 78 s on 16 vCPUs (AMD EPYC).", "vdW-DF2 relaxation (126 atoms): 431 s on 8 vCPUs (AMD EPYC).", "vdW-DF2 single point (126 atoms): 123 s on 16 vCPUs (AMD EPYC)."]}